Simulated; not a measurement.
{"formula": "RhAsO4", "space_group": "I4_1md", "property": "second-order optical susceptibility", "method": {"name": "r²SCAN perturbation theory to third order, for the electrons at low frequency with the ions held", "program": "The DFT code, with our own scripts for the figures over directions", "known_error": "The error of these figures isn't known, since our tests against measurement counted no such run."}, "notes": ["The response has local fields but no excitons, and keeps r²SCAN's own gap, which is about 0.3 eV on its k-mesh, though a mesh can miss the band edges."], "caution": "Some of these results are doubtful; see the notes after them.", "structure": {"cell": {"a": 6.349, "c": 5.949}, "sites": [["Rh", "4a", 0, 0, 0], ["As", "4a", 0, 0, 0.4879], ["O", "8b", 0, 0.1876, 0.2619], ["O", "8b", 0, 0.1899, 0.7242]], "relaxed_in": "r²SCAN", "starting_structure": "a calculated one from the Materials Project"}, "values": {"powder_d_pm_per_V": null, "largest_d_with_pump_and_harmonic_polarised_alike_pm_per_V": null}, "ground_state": {"method": "r²SCAN", "program": "dft", "energy_above_hull_meV_per_atom": 0, "magnetic_order": "none"}, "notes_on_the_results": {"notes": ["This run failed a check, so its figures are only in these notes, as calculated, and aren't given as values. In r²SCAN the gap is only 0.25 eV, under our limit of 0.3 eV, below which a response of third order may be far off. In r²SCAN the least direct gap is only 0.53 eV, under our limit of 0.7 eV, below which a response of third order depends strongly on the gap, and may not be converged.", "d = χ⁽²⁾/2 in pm/V, with x, y and z along a, b and c: d₃₃ = −38.8, d₃₁ = −14.7, and symmetry gives the rest.", "Kurtz and Perry's root mean square over orientations, as for a powder, is 24.9 pm/V. With the pump and its harmonic polarised alike, d reaches 38.8 pm/V, along c.", "The electrons' refractive index at low frequency is 2.622 for light polarised across c and 2.939 along it. Miller's ratio, the powder's d over the cube of the mean susceptibility of 6.46, is 0.092 pm/V. The run bounds its own numerical error at 0.02 pm/V in an entry of d.", "The remaining notes are on the crystal's structure and ground state.", "In a separate calculation of its elastic constants at 0 K, a strain lowered the structure's energy, so it came out mechanically unstable. These values are for it undistorted.", "In r²SCAN, a gap as narrow as this crystal's is often half the real one, or less."]}, "run_times": {"this_property": ["r²SCAN DFPT Raman tensors and χ⁽²⁾ with their ground state (12 atoms, 5×5×5 k-mesh, 9×9×9 k-mesh for the density and further k-points of its own for the field's response): 4.3 min on 16 vCPUs (AMD EPYC)."]}}